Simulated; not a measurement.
{"formula": "RbBaTaS4", "space_group": "Pnma", "property": "shifts of the vibrations at Γ with pressure", "method": {"name": "harmonic modes at Γ, from force constants by displacements in r²SCAN+rVV10, in cells with 2% less and more volume, with the shape and atoms relaxed", "program": "The DFT code, with our own scripts for the modes and their slopes", "known_error": "In our tests on 14 insulators without moments, half of 62 measured slopes, all under 10 cm⁻¹ per GPa, were met within 0.4, and nine in ten within 1.1."}, "notes": ["A Grüneisen parameter is −d ln ν/d ln V, and a slope is that times the frequency over the bulk modulus, both at zero pressure and 0 K.", "A line whose frequency is imaginary or zero is given no shift.", "Under 50 cm⁻¹ neither a Grüneisen parameter nor a slope counts as a value, since a small error in the forces can change them much.", "In our tests, two codes' Grüneisen parameters differed by up to 0.15 for lines above 170 cm⁻¹, and mostly by up to 0.4 for those from 90 to 150, and none under 90 was compared. For a line near 90 cm⁻¹ that pressure softens fast, they were −5.9 and −4.4.", "Polar modes are taken at their transverse frequencies.", "A negative frequency is an imaginary one.", "The values leave out spin–orbit coupling.", "The remaining notes are on the crystal's structure and ground state.", "The gap in r²SCAN+rVV10 is typically 20 to 30% too narrow, by our tests."], "caution": "Some of these results are doubtful; see the notes after them.", "structure": {"cell": {"a": 9.342, "b": 7.019, "c": 12.456}, "sites": [["Rb", "4c", 0.1358, 0.25, 0.0897], ["Ba", "4c", 0.4792, 0.25, 0.8245], ["Ta", "4c", 0.2306, 0.25, 0.4211], ["S", "4c", 0.3065, 0.25, 0.5941], ["S", "4c", 0.4878, 0.25, 0.0863], ["S", "8d", 0.1826, 0.0099, 0.8375]], "relaxed_in": "r²SCAN+rVV10", "starting_structure": "a calculated one from the Materials Project"}, "values": {"highest_mode_slope_cm-1_per_GPa": 8.9, "highest_mode_gruneisen_parameter": 0.56, "least_gruneisen_parameter_of_modes_from_50_cm-1": 0.14, "modes": [{"frequency_cm-1": -18, "symmetry": "Au", "allowed_in": "neither Raman nor infrared", "gruneisen_parameter": null, "slope_cm-1_per_GPa": null, "kinetic_energy_and_motion": "S 54%, Ba 32%"}, {"frequency_cm-1": 16, "symmetry": "B2u", "allowed_in": "infrared", "gruneisen_parameter": null, "slope_cm-1_per_GPa": null, "kinetic_energy_and_motion": "S 75%, Ba 15%; turns TaS₄ groups"}, {"frequency_cm-1": 31, "symmetry": "B3g", "allowed_in": "Raman", "gruneisen_parameter": null, "slope_cm-1_per_GPa": null, "kinetic_energy_and_motion": "Ba 71%, S 29%"}, {"frequency_cm-1": 32, "symmetry": "Ag", "allowed_in": "Raman", "gruneisen_parameter": null, "slope_cm-1_per_GPa": null, "kinetic_energy_and_motion": "Rb 39%, S 28%, Ta 19%"}, {"frequency_cm-1": 34, "symmetry": "B1g", "allowed_in": "Raman", "gruneisen_parameter": null, "slope_cm-1_per_GPa": null, "kinetic_energy_and_motion": "Ba 42%, Ta 31%, S 26%"}, {"frequency_cm-1": 39, "symmetry": "B3g", "allowed_in": "Raman", "gruneisen_parameter": null, "slope_cm-1_per_GPa": null, "kinetic_energy_and_motion": "S 81%; turns TaS₄ groups"}, {"frequency_cm-1": 40, "symmetry": "B1u", "allowed_in": "infrared", "gruneisen_parameter": null, "slope_cm-1_per_GPa": null, "kinetic_energy_and_motion": "Ta 37%, Rb 33%, S 23%; shifts TaS₄ groups"}, {"frequency_cm-1": 40, "symmetry": "Au", "allowed_in": "neither Raman nor infrared", "gruneisen_parameter": null, "slope_cm-1_per_GPa": null, "kinetic_energy_and_motion": "S 33%, Ba 27%, Ta 24%"}, {"frequency_cm-1": 46, "symmetry": "B2g", "allowed_in": "Raman", "gruneisen_parameter": null, "slope_cm-1_per_GPa": null, "kinetic_energy_and_motion": "Rb 79%"}, {"frequency_cm-1": 48, "symmetry": "B3u", "allowed_in": "infrared", "gruneisen_parameter": null, "slope_cm-1_per_GPa": null, "kinetic_energy_and_motion": "Rb 97%"}, {"frequency_cm-1": 49, "symmetry": "B1g", "allowed_in": "Raman", "gruneisen_parameter": null, "slope_cm-1_per_GPa": null, "kinetic_energy_and_motion": "Ba 34%, S 32%, Rb 26%"}, {"frequency_cm-1": 51, "symmetry": "B1u", "allowed_in": "infrared", "gruneisen_parameter": 2.0, "slope_cm-1_per_GPa": 3.4, "kinetic_energy_and_motion": "Rb 79%"}, {"frequency_cm-1": 53, "symmetry": "B3g", "allowed_in": "Raman", "gruneisen_parameter": 1.9, "slope_cm-1_per_GPa": 3.5, "kinetic_energy_and_motion": "Ta 38%, Rb 32%, S 29%; shifts TaS₄ groups"}, {"frequency_cm-1": 54, "symmetry": "Ag", "allowed_in": "Raman", "gruneisen_parameter": 1.7, "slope_cm-1_per_GPa": 3.2, "kinetic_energy_and_motion": "Rb 60%, Ba 17%"}, {"frequency_cm-1": 57, "symmetry": "Ag", "allowed_in": "Raman", "gruneisen_parameter": 2.1, "slope_cm-1_per_GPa": 4.0, "kinetic_energy_and_motion": "Ta 38%, S 26%, Ba 24%; shifts TaS₄ groups"}, {"frequency_cm-1": 61, "symmetry": "Au", "allowed_in": "neither Raman nor infrared", "gruneisen_parameter": 2.0, "slope_cm-1_per_GPa": 4.1, "kinetic_energy_and_motion": "Rb 75%, S 17%"}, {"frequency_cm-1": 62, "symmetry": "B2u", "allowed_in": "infrared", "gruneisen_parameter": 3.1, "slope_cm-1_per_GPa": 6.4, "kinetic_energy_and_motion": "Rb 43%, Ba 33%, S 23%"}, {"frequency_cm-1": 65, "symmetry": "B2g", "allowed_in": "Raman", "gruneisen_parameter": 0.9, "slope_cm-1_per_GPa": 2.0, "kinetic_energy_and_motion": "Rb 37%, Ta 33%, S 18%"}, {"frequency_cm-1": 65, "symmetry": "B1g", "allowed_in": "Raman", "gruneisen_parameter": 1.3, "slope_cm-1_per_GPa": 2.9, "kinetic_energy_and_motion": "Rb 60%, S 35%"}, {"frequency_cm-1": 67, "symmetry": "B2g", "allowed_in": "Raman", "gruneisen_parameter": 1.1, "slope_cm-1_per_GPa": 2.4, "kinetic_energy_and_motion": "Ta 42%, Rb 26%, Ba 17%"}, {"frequency_cm-1": 73, "symmetry": "B2u", "allowed_in": "infrared", "gruneisen_parameter": 2.5, "slope_cm-1_per_GPa": 6.1, "kinetic_energy_and_motion": "S 63%, Rb 32%; turns TaS₄ groups"}, {"frequency_cm-1": 73, "symmetry": "Ag", "allowed_in": "Raman", "gruneisen_parameter": 2.3, "slope_cm-1_per_GPa": 5.7, "kinetic_energy_and_motion": "Rb 37%, Ba 34%, Ta 16%"}, {"frequency_cm-1": 76, "symmetry": "B3g", "allowed_in": "Raman", "gruneisen_parameter": 2.5, "slope_cm-1_per_GPa": 6.4, "kinetic_energy_and_motion": "Rb 54%, Ta 23%, S 23%"}, {"frequency_cm-1": 77, "symmetry": "B3u", "allowed_in": "infrared", "gruneisen_parameter": 2.8, "slope_cm-1_per_GPa": 7.2, "kinetic_energy_and_motion": "Ba 44%, Ta 29%, S 19%"}, {"frequency_cm-1": 80, "symmetry": "B3u", "allowed_in": "infrared", "gruneisen_parameter": 1.0, "slope_cm-1_per_GPa": 2.8, "kinetic_energy_and_motion": "Ba 64%"}, {"frequency_cm-1": 82, "symmetry": "Au", "allowed_in": "neither Raman nor infrared", "gruneisen_parameter": 1.5, "slope_cm-1_per_GPa": 4.0, "kinetic_energy_and_motion": "S 73%, Ba 27%; turns TaS₄ groups"}, {"frequency_cm-1": 87, "symmetry": "Ag", "allowed_in": "Raman", "gruneisen_parameter": 1.6, "slope_cm-1_per_GPa": 4.7, "kinetic_energy_and_motion": "Ba 42%, Rb 28%, Ta 19%"}, {"frequency_cm-1": 90, "symmetry": "B2g", "allowed_in": "Raman", "gruneisen_parameter": 1.1, "slope_cm-1_per_GPa": 3.4, "kinetic_energy_and_motion": "S 41%, Ba 41%"}, {"frequency_cm-1": 91, "symmetry": "B1g", "allowed_in": "Raman", "gruneisen_parameter": 2.4, "slope_cm-1_per_GPa": 7.2, "kinetic_energy_and_motion": "S 60%, Ta 21%"}, {"frequency_cm-1": 92, "symmetry": "B3u", "allowed_in": "infrared", "gruneisen_parameter": 1.7, "slope_cm-1_per_GPa": 5.2, "kinetic_energy_and_motion": "Rb 52%, Ta 25%"}, {"frequency_cm-1": 92, "symmetry": "B1u", "allowed_in": "infrared", "gruneisen_parameter": 2.1, "slope_cm-1_per_GPa": 6.5, "kinetic_energy_and_motion": "Ba 32%, S 32%, Rb 24%"}, {"frequency_cm-1": 96, "symmetry": "B2g", "allowed_in": "Raman", "gruneisen_parameter": 2.1, "slope_cm-1_per_GPa": 6.7, "kinetic_energy_and_motion": "Ba 38%, Rb 30%, Ta 19%"}, {"frequency_cm-1": 99, "symmetry": "B2u", "allowed_in": "infrared", "gruneisen_parameter": 1.8, "slope_cm-1_per_GPa": 6.0, "kinetic_energy_and_motion": "S 58%, Ba 25%"}, {"frequency_cm-1": 100, "symmetry": "B1u", "allowed_in": "infrared", "gruneisen_parameter": 1.6, "slope_cm-1_per_GPa": 5.3, "kinetic_energy_and_motion": "Rb 44%, Ba 33%, S 16%"}, {"frequency_cm-1": 102, "symmetry": "Au", "allowed_in": "neither Raman nor infrared", "gruneisen_parameter": 1.9, "slope_cm-1_per_GPa": 6.5, "kinetic_energy_and_motion": "S 63%, Ta 22%; turns TaS₄ groups"}, {"frequency_cm-1": 103, "symmetry": "B2g", "allowed_in": "Raman", "gruneisen_parameter": 1.7, "slope_cm-1_per_GPa": 5.7, "kinetic_energy_and_motion": "Ba 42%, Rb 23%, Ta 22%"}, {"frequency_cm-1": 103, "symmetry": "B3g", "allowed_in": "Raman", "gruneisen_parameter": 1.6, "slope_cm-1_per_GPa": 5.4, "kinetic_energy_and_motion": "S 77%, Ba 23%; turns TaS₄ groups"}, {"frequency_cm-1": 106, "symmetry": "Ag", "allowed_in": "Raman", "gruneisen_parameter": 2.0, "slope_cm-1_per_GPa": 7.3, "kinetic_energy_and_motion": "Ba 33%, Ta 24%, Rb 24%"}, {"frequency_cm-1": 107, "symmetry": "B1g", "allowed_in": "Raman", "gruneisen_parameter": 1.7, "slope_cm-1_per_GPa": 6.2, "kinetic_energy_and_motion": "S 88%; turns TaS₄ groups"}, {"frequency_cm-1": 108, "symmetry": "B3u", "allowed_in": "infrared", "gruneisen_parameter": 1.7, "slope_cm-1_per_GPa": 6.2, "kinetic_energy_and_motion": "Ba 40%, Ta 34%"}, {"frequency_cm-1": 109, "symmetry": "B1u", "allowed_in": "infrared", "gruneisen_parameter": 1.2, "slope_cm-1_per_GPa": 4.4, "kinetic_energy_and_motion": "Ba 49%, S 31%, Ta 19%"}, {"frequency_cm-1": 114, "symmetry": "Ag", "allowed_in": "Raman", "gruneisen_parameter": 1.4, "slope_cm-1_per_GPa": 5.3, "kinetic_energy_and_motion": "S 56%, Ba 30%"}, {"frequency_cm-1": 115, "symmetry": "B1u", "allowed_in": "infrared", "gruneisen_parameter": 2.0, "slope_cm-1_per_GPa": 7.9, "kinetic_energy_and_motion": "Ba 43%, S 40%"}, {"frequency_cm-1": 119, "symmetry": "B3u", "allowed_in": "infrared", "gruneisen_parameter": 1.5, "slope_cm-1_per_GPa": 6.0, "kinetic_energy_and_motion": "S 88%; turns TaS₄ groups"}, {"frequency_cm-1": 125, "symmetry": "B2g", "allowed_in": "Raman", "gruneisen_parameter": 1.7, "slope_cm-1_per_GPa": 7.0, "kinetic_energy_and_motion": "S 58%, Ba 38%"}, {"frequency_cm-1": 154, "symmetry": "Au", "allowed_in": "neither Raman nor infrared", "gruneisen_parameter": 0.3, "slope_cm-1_per_GPa": 1.6, "kinetic_energy_and_motion": "S 88%; bends TaS₄ groups"}, {"frequency_cm-1": 158, "symmetry": "B2u", "allowed_in": "infrared", "gruneisen_parameter": 0.4, "slope_cm-1_per_GPa": 2.0, "kinetic_energy_and_motion": "S 80%, Ta 19%; bends TaS₄ groups"}, {"frequency_cm-1": 159, "symmetry": "B1g", "allowed_in": "Raman", "gruneisen_parameter": 0.4, "slope_cm-1_per_GPa": 2.2, "kinetic_energy_and_motion": "S 89%; bends TaS₄ groups"}, {"frequency_cm-1": 162, "symmetry": "Au", "allowed_in": "neither Raman nor infrared", "gruneisen_parameter": 0.6, "slope_cm-1_per_GPa": 3.4, "kinetic_energy_and_motion": "S 91%; bends TaS₄ groups"}, {"frequency_cm-1": 164, "symmetry": "B3u", "allowed_in": "infrared", "gruneisen_parameter": 0.4, "slope_cm-1_per_GPa": 2.2, "kinetic_energy_and_motion": "S 86%; bends TaS₄ groups"}, {"frequency_cm-1": 165, "symmetry": "B2u", "allowed_in": "infrared", "gruneisen_parameter": 0.6, "slope_cm-1_per_GPa": 3.2, "kinetic_energy_and_motion": "S 95%; bends TaS₄ groups"}, {"frequency_cm-1": 167, "symmetry": "B3g", "allowed_in": "Raman", "gruneisen_parameter": 0.3, "slope_cm-1_per_GPa": 1.6, "kinetic_energy_and_motion": "S 82%, Ta 18%; bends TaS₄ groups"}, {"frequency_cm-1": 168, "symmetry": "B1u", "allowed_in": "infrared", "gruneisen_parameter": 0.5, "slope_cm-1_per_GPa": 2.6, "kinetic_energy_and_motion": "S 82%, Ta 17%; bends TaS₄ groups"}, {"frequency_cm-1": 169, "symmetry": "B1g", "allowed_in": "Raman", "gruneisen_parameter": 0.4, "slope_cm-1_per_GPa": 2.2, "kinetic_energy_and_motion": "S 90%; bends TaS₄ groups"}, {"frequency_cm-1": 171, "symmetry": "B3g", "allowed_in": "Raman", "gruneisen_parameter": 0.7, "slope_cm-1_per_GPa": 4.0, "kinetic_energy_and_motion": "S 99%; bends TaS₄ groups"}, {"frequency_cm-1": 172, "symmetry": "B2g", "allowed_in": "Raman", "gruneisen_parameter": 0.4, "slope_cm-1_per_GPa": 2.4, "kinetic_energy_and_motion": "S 84%; bends TaS₄ groups"}, {"frequency_cm-1": 174, "symmetry": "Ag", "allowed_in": "Raman", "gruneisen_parameter": 0.41, "slope_cm-1_per_GPa": 2.4, "kinetic_energy_and_motion": "S 88%; bends TaS₄ groups"}, {"frequency_cm-1": 179, "symmetry": "Ag", "allowed_in": "Raman", "gruneisen_parameter": 0.82, "slope_cm-1_per_GPa": 4.9, "kinetic_energy_and_motion": "S 94%; bends TaS₄ groups"}, {"frequency_cm-1": 180, "symmetry": "B3u", "allowed_in": "infrared", "gruneisen_parameter": 0.46, "slope_cm-1_per_GPa": 2.8, "kinetic_energy_and_motion": "S 92%; bends TaS₄ groups"}, {"frequency_cm-1": 182, "symmetry": "B2g", "allowed_in": "Raman", "gruneisen_parameter": 0.57, "slope_cm-1_per_GPa": 3.5, "kinetic_energy_and_motion": "S 95%; bends TaS₄ groups"}, {"frequency_cm-1": 182, "symmetry": "B1u", "allowed_in": "infrared", "gruneisen_parameter": 0.45, "slope_cm-1_per_GPa": 2.8, "kinetic_energy_and_motion": "S 87%; bends TaS₄ groups"}, {"frequency_cm-1": 192, "symmetry": "B3u", "allowed_in": "infrared", "gruneisen_parameter": 0.92, "slope_cm-1_per_GPa": 6.0, "kinetic_energy_and_motion": "S 89%; bends TaS₄ groups"}, {"frequency_cm-1": 194, "symmetry": "B2g", "allowed_in": "Raman", "gruneisen_parameter": 0.82, "slope_cm-1_per_GPa": 5.4, "kinetic_energy_and_motion": "S 93%; bends TaS₄ groups"}, {"frequency_cm-1": 196, "symmetry": "Ag", "allowed_in": "Raman", "gruneisen_parameter": 0.81, "slope_cm-1_per_GPa": 5.4, "kinetic_energy_and_motion": "S 90%; bends TaS₄ groups"}, {"frequency_cm-1": 198, "symmetry": "B1u", "allowed_in": "infrared", "gruneisen_parameter": 0.81, "slope_cm-1_per_GPa": 5.4, "kinetic_energy_and_motion": "S 95%; bends TaS₄ groups"}, {"frequency_cm-1": 419, "symmetry": "Ag", "allowed_in": "Raman", "gruneisen_parameter": 0.54, "slope_cm-1_per_GPa": 7.6, "kinetic_energy_and_motion": "S 81%, Ta 19%; stretches Ta–S antisymmetrically"}, {"frequency_cm-1": 428, "symmetry": "B3u", "allowed_in": "infrared", "gruneisen_parameter": 0.23, "slope_cm-1_per_GPa": 3.3, "kinetic_energy_and_motion": "S 81%, Ta 19%; stretches Ta–S antisymmetrically"}, {"frequency_cm-1": 429, "symmetry": "B1u", "allowed_in": "infrared", "gruneisen_parameter": 0.54, "slope_cm-1_per_GPa": 7.8, "kinetic_energy_and_motion": "S 81%, Ta 19%; stretches Ta–S antisymmetrically"}, {"frequency_cm-1": 429, "symmetry": "B1g", "allowed_in": "Raman", "gruneisen_parameter": 0.61, "slope_cm-1_per_GPa": 8.8, "kinetic_energy_and_motion": "S 81%, Ta 19%; stretches Ta–S antisymmetrically"}, {"frequency_cm-1": 431, "symmetry": "B2u", "allowed_in": "infrared", "gruneisen_parameter": 0.61, "slope_cm-1_per_GPa": 8.8, "kinetic_energy_and_motion": "S 81%, Ta 19%; stretches Ta–S antisymmetrically"}, {"frequency_cm-1": 431, "symmetry": "B2g", "allowed_in": "Raman", "gruneisen_parameter": 0.39, "slope_cm-1_per_GPa": 5.7, "kinetic_energy_and_motion": "S 81%, Ta 19%; stretches Ta–S antisymmetrically"}, {"frequency_cm-1": 431, "symmetry": "B3g", "allowed_in": "Raman", "gruneisen_parameter": 0.61, "slope_cm-1_per_GPa": 8.9, "kinetic_energy_and_motion": "S 81%, Ta 19%; stretches Ta–S antisymmetrically"}, {"frequency_cm-1": 432, "symmetry": "Au", "allowed_in": "neither Raman nor infrared", "gruneisen_parameter": 0.62, "slope_cm-1_per_GPa": 9.1, "kinetic_energy_and_motion": "S 81%, Ta 19%; stretches Ta–S antisymmetrically"}, {"frequency_cm-1": 435, "symmetry": "Ag", "allowed_in": "Raman", "gruneisen_parameter": 0.14, "slope_cm-1_per_GPa": 2.0, "kinetic_energy_and_motion": "S 82%, Ta 18%; stretches Ta–S antisymmetrically"}, {"frequency_cm-1": 441, "symmetry": "B1u", "allowed_in": "infrared", "gruneisen_parameter": 0.17, "slope_cm-1_per_GPa": 2.5, "kinetic_energy_and_motion": "S 83%, Ta 16%; stretches Ta–S antisymmetrically"}, {"frequency_cm-1": 442, "symmetry": "B2g", "allowed_in": "Raman", "gruneisen_parameter": 0.25, "slope_cm-1_per_GPa": 3.7, "kinetic_energy_and_motion": "S 87%; stretches Ta–S"}, {"frequency_cm-1": 453, "symmetry": "B3u", "allowed_in": "infrared", "gruneisen_parameter": 0.4, "slope_cm-1_per_GPa": 6.1, "kinetic_energy_and_motion": "S 93%; stretches Ta–S"}, {"frequency_cm-1": 468, "symmetry": "B1u", "allowed_in": "infrared", "gruneisen_parameter": 0.54, "slope_cm-1_per_GPa": 8.6, "kinetic_energy_and_motion": "S 97%; stretches Ta–S"}, {"frequency_cm-1": 469, "symmetry": "Ag", "allowed_in": "Raman", "gruneisen_parameter": 0.54, "slope_cm-1_per_GPa": 8.5, "kinetic_energy_and_motion": "S 97%; stretches Ta–S"}, {"frequency_cm-1": 471, "symmetry": "B2g", "allowed_in": "Raman", "gruneisen_parameter": 0.57, "slope_cm-1_per_GPa": 9.1, "kinetic_energy_and_motion": "S 94%; stretches Ta–S"}, {"frequency_cm-1": 474, "symmetry": "B3u", "allowed_in": "infrared", "gruneisen_parameter": 0.56, "slope_cm-1_per_GPa": 8.9, "kinetic_energy_and_motion": "S 90%; stretches Ta–S"}], "bulk_modulus_GPa": 30, "percent_change_of_axes_for_1_percent_of_volume": {"a": 0.25, "b": 0.4, "c": 0.35}}, "ground_state": {"method": "r²SCAN+rVV10", "program": "dft", "energy_above_hull_meV_per_atom": 0, "magnetic_order": "none"}, "notes_on_the_results": {"notes": ["The lowest frequency is too near zero to tell whether the crystal would distort, since for such a vibration a real one under 20 cm⁻¹ can't be told from an imaginary one.", "Its harmonic spectrum, by frozen waves, has a mode of 18i cm⁻¹ at Γ, so the crystal may distort at 0 K, and all of this is for the undistorted structure."]}, "run_times": {"this_property": ["r²SCAN+rVV10 relaxation in a fixed cell, 6 runs (28 atoms, 48 k-points): from 23 s (3 steps) to 48 s (6 steps) on 16 vCPUs (AMD EPYC), summing to 3.4 min.", "r²SCAN+rVV10 finite-difference Γ-point phonons with their ground state, 3 runs (28 atoms, 24 k-points): 4.7 to 8.4 min each on 16 vCPUs (Intel Xeon), summing to 19 min.", "Together these used 6.1 vCPU-hours."]}}